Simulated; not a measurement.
{"formula": "Pb2Sb2O7", "space_group": "Ima2", "property": "dielectric response", "method": {"name": "r²SCAN perturbation theory, at 0 K", "program": "dft", "known_error": "In our tests of r²SCAN on salts of Pb or Bi, without spin–orbit coupling, the static permittivity was typically 17% from the measured one and up to 68% (12 crystals), and no electronic permittivity under 10 was compared with a measurement."}, "notes": ["r²SCAN can greatly overstate the polar distortion of a salt of Pb or Bi, and the frequencies and the static permittivity may then be well off.", "The indices and the reflectance, at normal incidence, hold well below the gap and above the vibrations, and the polarisability is by Clausius and Mossotti's relation. A single permittivity is a mean over directions, and the single index and the reflectance follow from the mean electronic permittivity. The principal indices are listed lowest first, and the birefringence is their spread.", "Tensors have x along a and y in the plane of a and b, and a Born tensor is that of the atom at its site's listed position, with a row for each direction of the field. An element's sites are numbered in the structure's order.", "The listed frequencies are harmonic, at Γ and transverse, with each degenerate set given once. Stability away from Γ wasn't calculated.", "The static permittivity is for a cell that keeps its shape, so it leaves out any part from a piezoelectric strain.", "The remaining notes are on the crystal's structure and ground state.", "The gap in r²SCAN is typically 20 to 30% too narrow, by our tests."], "caution": "Some of these results are doubtful; see the notes after them.", "structure": {"cell": {"a": 10.47, "b": 7.903, "c": 7.505}, "sites": [["Pb", "4a", 0, 0, 0], ["Pb", "4b", 0.25, 0.2072, 0.2797], ["Sb", "4a", 0, 0, 0.5134], ["Sb", "4b", 0.25, 0.7477, 0.2613], ["O", "4b", 0.25, 0.6587, 0.5122], ["O", "8c", 0.0891, 0.2136, 0.5063], ["O", "8c", 0.1159, 0.577, 0.2132], ["O", "8c", 0.1215, 0.572, 0.8142]], "relaxed_in": "r²SCAN", "starting_structure": "a calculated one from the Materials Project"}, "values": {"static_permittivity": 24.2, "electronic_permittivity": 4.97, "ionic_permittivity": 19.2, "refractive_index": 2.23, "principal_refractive_indices": [2.217, 2.227, 2.244], "birefringence": 0.027, "reflectance_below_the_gap": 0.145, "electronic_polarisability_Å3_per_formula_unit": 21.1, "static_permittivity_tensor": [[29.9, 0, 0], [0, 19.5, 0], [0, 0, 23.2]], "electronic_permittivity_tensor": [[4.91, 0, 0], [0, 5.04, 0], [0, 0, 4.96]], "born_charges_e": [{"site": "Pb1", "mean": 3.53, "tensor": [[2.91, 0.24, 0], [0.1, 3.96, 0], [0, 0, 3.73]]}, {"site": "Pb2", "mean": 3.27, "tensor": [[3.74, 0, 0], [0, 2.71, -0.49], [0, -0.58, 3.35]]}, {"site": "Sb1", "mean": 5.1, "tensor": [[5.24, 0.42, 0], [0.2, 4.74, 0], [0, 0, 5.31]]}, {"site": "Sb2", "mean": 5.25, "tensor": [[5.18, 0, 0], [0, 5.47, 0.1], [0, -0.05, 5.11]]}, {"site": "O1", "mean": -2.43, "tensor": [[-2.12, 0, 0], [0, -1.79, 0.1], [0, 0, -3.38]]}, {"site": "O2", "mean": -2.46, "tensor": [[-2.38, -0.21, 0.28], [-0.17, -2.9, -0.17], [0.31, -0.08, -2.08]]}, {"site": "O3", "mean": -2.44, "tensor": [[-2.52, -0.78, -0.33], [-0.76, -2.16, -0.25], [-0.4, -0.17, -2.63]]}, {"site": "O4", "mean": -2.47, "tensor": [[-2.58, -0.35, 0.54], [-0.41, -2.48, 0.2], [0.41, 0.22, -2.34]]}], "infrared_active_frequencies_cm-1": [45, 46, 53, 66, 69, 73, 83, 84, 90, 104, 149, 152, 154, 156, 181, 195, 208, 236, 239, 252, 270, 278, 296, 296, 303, 313, 317, 332, 336, 340, 359, 367, 396, 398, 428, 428, 431, 453, 541, 545, 602, 602, 623, 632, 633, 649, 699, 757, 757], "permittivity_that_each_adds": [0.32, 0.0, 0.11, 4.18, 0.01, 0.03, 0.04, 1.41, 2.54, 0.71, 0.64, 0.1, 0.0, 0.67, 0.2, 0.01, 0.96, 0.57, 1.42, 0.62, 0.06, 0.46, 0.19, 0.89, 0.38, 0.06, 0.02, 0.01, 0.11, 0.02, 0.86, 0.12, 0.01, 0.39, 0.07, 0.09, 0.01, 0.01, 0.0, 0.0, 0.02, 0.34, 0.17, 0.29, 0.03, 0.06, 0.0, 0.0, 0.0], "other_optical_frequencies_cm-1": [49, 74, 114, 168, 180, 217, 226, 336, 351, 356, 449, 563, 660, 730], "highest_polar_longitudinal_frequency_cm-1": 758}, "ground_state": {"method": "r²SCAN", "program": "dft", "energy_above_hull_meV_per_atom": 4, "magnetic_order": "none"}, "notes_on_the_results": {"notes": ["The k-mesh may be coarse for the vibrations. It wasn't refined further, since a small error in their forces would change the static permittivity by under 4%.", "Of the 19.2 that the ions add to the mean permittivity, 4.18 comes from the vibration at 66 cm⁻¹ (kinetic energy 41% Sb, 40% Pb and 19% O) and 2.54 from that at 90 cm⁻¹ (49% Pb, 39% Sb and 12% O). The lowest vibration that adds 0.1 or more is at 45 cm⁻¹ (97% Pb), and adds 0.32. The polar vibrations' mean frequency, weighted by what each adds and taken over inverse squares, is 100 cm⁻¹.", "The lowest optical vibration's kinetic energy is 97% Pb, and the highest one's 100% O."]}, "run_times": {"this_property": ["r²SCAN DFPT Γ-point phonons, permittivity and Born charges with their ground state (22 atoms, 48 k-points, further k-points of its own for the field's response): 53 s on 16 vCPUs (AMD EPYC)."]}}